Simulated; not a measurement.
{"material": "amorphous SiO₂/largely crystalline HfO₂ with an oxide layer of 50% Dy and 50% Ra, at 3.6×10¹⁴ cations/cm²", "family": "thinner and thicker dipole layers between amorphous silica and largely crystalline hafnia", "design": {"dopant": "Ra", "codopant": "Dy", "share": 50, "cations": 4}, "added_cations_1e14_per_cm2": {"Dy": 1.81, "Ra": 1.81}, "method": "Learned potentials made this structure. NEP89 quenched the two films, and PET-MAD relaxed them, and then, with every mass set to 25 u, melted the middle of the stack at 5000 K, held it at 3200 K for 4.5 ps, cooled it to 1400 K in 9 ps and then to 100 K, and relaxed it. r²SCAN in our DFT code at 500 eV (PAW, Γ point, dipole correction) then relaxed it for up to 12 steps, towards 0.12 eV/Å. Atoms tagged 0 stayed where the potentials put them, and those tagged 2 moved as one body. The undoped stacks' and crystalline oxides' values were calculated beforehand in our DFT code, with the same PAW files. A threshold shift is the vacuum step of a blank, which is the same stack with a layer of HfO₂, less this stack's. The learned potential is poor for open 4f shells, so it melted Y in place of Dy, and only the DFT relaxation tells the two apart. There Dy is trivalent, with its 4f electrons held in the core, so their levels are left out of the gap. The blank's layer has as many cations as this one. What HSE06 adds to the blank is taken from a blank with eight. No cell was tested for whether bonds still join the silica to the hafnia.", "check_against_measurements": "At this dose the method failed its check. With La, Al and Y, mean shifts from the blank were 0.165 V off, where predicting no shift gives 0.166, though the three came out in the measured order. From the stack with no layer, which wasn't the check's zero, they were 0.05 V off. The measured values were interpolated or scaled from other doses, and the other elements and quantities are unchecked at this one. Measured with Dy alone, in other stacks: about −0.25 V from a 1 nm cap, of which an unknown share reached the interface (Van Elshocht et al., Journal of Vacuum Science and Technology B 27, 209, 2009). No measured shift was compared for Ra.", "limits": "There is no silicon channel, gate metal or fixed charge, and the layer was put at the interface by hand. The potentials have no explicit long-range electrostatics. PET-MAD's energies favour large dipoles more than r²SCAN's do, so it probably exaggerates differences between layers. The slab's free faces can set its gap. The melt's height is fixed by an assumed volume for each oxide, which the added thickness mostly repeats.", "note": "This is one small glass. Its step scatters from glass to glass by 0.6 to 1.2 V, depending on the layer, so only the mean of many is a prediction. A state's shares are as our DFT code divides it among the atoms, and another division would give other shares.", "caution": "Some of these results are doubtful; see the notes after them.", "zero_of_the_shifts": "The blank only adds HfO₂ to HfO₂, which should shift nothing, yet its vacuum step lies 0.21 ± 0.05 V from that of the stack with no layer, for an unknown cause. So the zero of these shifts is unsure by about that much, and those from the blank were mostly more negative than the measured ones.", "threshold_shift_of_all_cells_V": {"mean": -0.518, "standard_error": 0.079, "cells": 128, "mean_from_the_stack_with_no_layer": -0.305}, "r2SCAN": {"vacuum_step_hafnia_less_silica_eV": -1.024, "slab_gap_eV": 4.215, "highest_filled_state_shares": {"O": 0.94, "Si": 0.02, "Hf": 0.03, "Dy": 0.01, "Ra": 0.0}, "lowest_empty_state_shares": {"O": 0.39, "Si": 0.0, "Hf": 0.61, "Dy": 0.0, "Ra": 0.0}, "threshold_shift_V": 0.365, "largest_force_left_eV_per_angstrom": 0.105, "dopants": {"Dy": {"effective_coordination_number": 5.05, "oxygen_bond_angstrom": 2.254, "share_of_its_oxygens_on_Si": 0.36, "share_of_its_oxygens_on_Hf": 0.82}, "Ra": {"effective_coordination_number": 7.26, "oxygen_bond_angstrom": 2.897, "share_of_its_oxygens_on_Si": 0.5, "share_of_its_oxygens_on_Hf": 0.56}}, "Si_O_Si_bridges": 45, "oxygens_on_one_Si": 6, "O_O_bonds": 0}, "structure_from_the_learned_potentials": {"cell_angstrom": [10.5, 10.5, 28.0], "elements": "O O Si O O Si O O O O Si Si O Si O O Si Si Si O Si O O O Si Si O O O O Si Si O O O O Si O O O O O Si O Si Si O Si O O O O Si O O O O O O O O Si O Si Si Si O O Si O O O O O Hf O O O O O O Hf Hf Hf Hf O Hf Hf O O O O O O O Hf O Hf O O O O O O Hf O Hf Hf O O Hf O Hf O O O O O Hf Hf Hf O O Hf O O O Hf O O O Hf Hf O O Hf O O O O Hf Hf O O Dy O O O Dy O Ra Ra O", "tags": "100111001101111001110010100101000110100000010100001100010110011111110101211221212111122111112222212112211222112221221111111122221112212212112222111111111", "positions_angstrom": [[10.25, 5.347, 11.279], [4.109, 6.675, 7.522], [1.584, 4.051, 8.045], [9.847, 10.296, 11.677], [7.664, 5.904, 10.965], [0.78, 4.08, 11.049], [2.352, 7.379, 5.768], [8.678, 5.124, 7.662], [3.969, 2.169, 10.164], [8.513, 3.541, 9.674], [1.629, 8.667, 6.489], [8.805, 5.392, 12.017], [1.838, 9.896, 12.586], [1.915, 8.805, 9.641], [7.459, 9.933, 12.801], [1.655, 8.47, 8.115], [7.398, 9.168, 8.578], [3.766, 7.128, 11.377], [8.26, 10.354, 11.431], [3.018, 5.144, 14.402], [3.836, 0.393, 6.347], [2.869, 3.189, 7.577], [2.73, 6.029, 11.904], [0.127, 3.354, 7.881], [2.86, 4.726, 12.905], [7.943, 5.652, 6.298], [7.91, 9.407, 5.478], [0.793, 8.41, 10.731], [6.96, 10.434, 7.658], [3.22, 7.896, 10.057], [5.672, 6.67, 7.942], [6.789, 10.482, 6.037], [5.194, 10.15, 5.797], [2.131, 10.448, 9.61], [5.18, 6.378, 11.204], [5.534, 3.272, 6.703], [0.37, 9.126, 12.157], [0.074, 8.82, 6.001], [6.182, 8.06, 8.637], [6.534, 6.389, 6.61], [7.602, 4.289, 5.426], [2.514, 9.981, 6.095], [3.943, 3.288, 6.347], [4.165, 10.325, 10.922], [9.007, 8.393, 6.204], [3.471, 9.792, 12.312], [3.984, 0.674, 7.952], [2.973, 6.073, 6.516], [8.116, 2.613, 7.329], [3.692, 1.853, 5.593], [10.464, 2.661, 10.977], [1.655, 4.281, 9.691], [9.042, 3.619, 8.176], [3.614, 4.779, 5.693], [7.008, 1.477, 5.393], [4.058, 3.728, 12.424], [8.846, 6.849, 5.651], [1.537, 3.899, 12.463], [5.992, 3.83, 10.85], [8.65, 8.45, 7.802], [5.913, 5.393, 8.91], [3.594, 0.679, 9.58], [8.019, 1.419, 11.11], [8.853, 2.763, 11.039], [4.878, 2.783, 11.389], [6.222, 5.378, 10.472], [10.123, 8.257, 13.251], [8.456, 3.769, 12.272], [7.038, 2.917, 6.162], [7.762, 9.547, 10.106], [1.665, 5.462, 7.267], [5.672, 1.765, 12.326], [0.734, 5.989, 22.601], [6.556, 6.64, 15.452], [3.155, 4.322, 18.453], [8.374, 7.73, 20.592], [5.653, 0.735, 20.787], [9.606, 5.982, 18.937], [8.418, 2.479, 22.547], [4.014, 9.533, 18.828], [0.728, 2.489, 22.606], [5.343, 9.429, 16.973], [2.945, 7.573, 18.461], [8.395, 7.557, 18.468], [5.774, 2.555, 17.185], [0.726, 9.492, 22.607], [7.126, 4.23, 22.174], [5.734, 6.097, 17.156], [9.218, 9.489, 18.883], [6.458, 0.494, 17.667], [6.271, 9.478, 15.17], [6.111, 1.957, 15.225], [8.374, 4.228, 20.589], [8.418, 9.476, 22.553], [5.653, 4.235, 20.784], [1.876, 7.74, 22.178], [0.403, 0.737, 20.79], [3.036, 0.885, 18.453], [3.124, 7.746, 20.591], [1.38, 0.478, 17.453], [6.554, 8.164, 17.876], [8.374, 0.727, 20.594], [5.653, 7.738, 20.786], [1.91, 2.777, 18.2], [6.004, 0.531, 13.879], [0.401, 7.74, 20.791], [4.538, 2.486, 21.073], [7.124, 7.731, 22.177], [4.387, 2.423, 18.866], [4.502, 4.282, 16.965], [1.874, 0.74, 22.181], [8.423, 5.974, 22.547], [9.789, 2.484, 21.076], [4.02, 0.105, 13.619], [5.977, 2.483, 22.601], [3.169, 9.491, 22.552], [9.772, 4.077, 16.802], [9.624, 2.44, 18.939], [8.436, 4.273, 18.316], [0.04, 9.466, 17.013], [0.28, 2.358, 17.018], [1.056, 9.247, 15.387], [4.16, 7.68, 16.844], [8.229, 0.877, 18.525], [3.125, 4.238, 20.588], [3.174, 5.99, 22.542], [3.172, 2.493, 22.55], [9.791, 5.984, 21.075], [9.365, 0.785, 16.851], [1.149, 2.207, 15.291], [4.377, 6.024, 18.981], [9.787, 9.487, 21.079], [7.123, 0.73, 22.178], [6.957, 4.188, 16.722], [5.981, 5.984, 22.598], [4.541, 5.987, 21.07], [7.155, 2.647, 18.647], [0.403, 4.235, 20.79], [2.048, 5.81, 17.849], [3.973, 0.64, 16.648], [1.879, 4.238, 22.176], [4.537, 9.487, 21.077], [5.976, 9.483, 22.605], [3.124, 0.744, 20.595], [2.252, 0.45, 15.076], [1.203, 8.351, 18.125], [9.108, 7.991, 16.519], [7.16, 5.888, 18.541], [8.035, 8.034, 14.471], [3.978, 8.27, 12.511], [0.844, 6.078, 15.463], [6.381, 4.421, 14.13], [8.556, 6.082, 13.438]]}, "structure_after_r2SCAN": {"cell_angstrom": [10.5, 10.5, 28.0], "elements": "O O Si O O Si O O O O Si Si O Si O O Si Si Si O Si O O O Si Si O O O O Si Si O O O O Si O O O O O Si O Si Si O Si O O O O Si O O O O O O O O Si O Si Si Si O O Si O O O O O Hf O O O O O O Hf Hf Hf Hf O Hf Hf O O O O O O O Hf O Hf O O O O O O Hf O Hf Hf O O Hf O Hf O O O O O Hf Hf Hf O O Hf O O O Hf O O O Hf Hf O O Hf O O O O Hf Hf O O Dy O O O Dy O Ra Ra O", "tags": "100111001101111001110010100101000110100000010100001100010110011111110101211221212111122111112222212112211222112221221111111122221112212212112222111111111", "positions_angstrom": [[10.325, 5.402, 11.161], [4.109, 6.675, 7.522], [1.584, 4.051, 8.045], [10.046, 10.243, 11.518], [7.792, 5.914, 10.81], [0.858, 4.137, 11.045], [2.352, 7.379, 5.768], [8.678, 5.124, 7.662], [4.114, 2.14, 10.106], [8.55, 3.508, 9.675], [1.629, 8.667, 6.489], [8.893, 5.454, 11.922], [2.042, 10.025, 12.544], [2.058, 8.772, 9.624], [7.713, 9.92, 12.764], [1.655, 8.47, 8.115], [7.398, 9.168, 8.578], [3.895, 7.125, 11.287], [8.451, 10.343, 11.371], [3.362, 5.256, 14.222], [3.836, 0.393, 6.347], [2.869, 3.189, 7.577], [2.902, 5.939, 11.681], [0.127, 3.354, 7.881], [2.994, 4.728, 12.795], [7.943, 5.652, 6.298], [7.91, 9.407, 5.478], [1.052, 8.336, 10.808], [6.96, 10.434, 7.658], [3.408, 7.888, 9.938], [5.672, 6.67, 7.942], [6.789, 10.482, 6.037], [5.194, 10.15, 5.797], [2.238, 10.416, 9.638], [5.365, 6.456, 11.231], [5.534, 3.272, 6.703], [0.61, 9.183, 12.155], [0.074, 8.82, 6.001], [6.182, 8.06, 8.637], [6.534, 6.389, 6.61], [7.602, 4.289, 5.426], [2.514, 9.981, 6.095], [3.943, 3.288, 6.347], [4.334, 10.292, 10.877], [9.007, 8.393, 6.204], [3.658, 9.798, 12.291], [3.984, 0.674, 7.952], [2.973, 6.073, 6.516], [8.116, 2.613, 7.329], [3.692, 1.853, 5.593], [10.562, 2.708, 10.988], [1.726, 4.271, 9.676], [9.042, 3.619, 8.176], [3.614, 4.779, 5.693], [7.008, 1.477, 5.393], [4.047, 3.569, 12.354], [8.846, 6.849, 5.651], [1.554, 4.042, 12.503], [6.072, 3.88, 10.895], [8.65, 8.45, 7.802], [5.913, 5.393, 8.91], [3.695, 0.65, 9.582], [8.193, 1.419, 11.154], [8.956, 2.8, 11.061], [5.0, 2.749, 11.347], [6.316, 5.404, 10.45], [10.404, 8.384, 13.322], [8.549, 3.845, 12.253], [7.038, 2.917, 6.162], [7.826, 9.573, 10.078], [1.665, 5.462, 7.267], [5.834, 1.747, 12.261], [1.226, 6.048, 22.524], [6.929, 6.724, 15.423], [3.629, 4.386, 18.356], [8.866, 7.789, 20.515], [6.146, 0.794, 20.71], [10.094, 6.046, 18.87], [8.91, 2.538, 22.47], [4.51, 9.61, 18.775], [1.22, 2.548, 22.529], [5.799, 9.482, 16.959], [3.404, 7.619, 18.387], [8.882, 7.619, 18.407], [6.266, 2.616, 17.099], [1.219, 9.551, 22.53], [7.618, 4.289, 22.097], [6.222, 6.14, 17.135], [9.715, 9.554, 18.82], [6.96, 0.558, 17.578], [6.638, 9.56, 15.127], [6.501, 2.036, 15.114], [8.866, 4.287, 20.512], [8.91, 9.534, 22.475], [6.145, 4.294, 20.707], [2.368, 7.799, 22.101], [0.896, 0.796, 20.713], [3.51, 0.962, 18.382], [3.616, 7.805, 20.514], [1.866, 0.547, 17.348], [7.043, 8.223, 17.824], [8.866, 0.786, 20.517], [6.145, 7.797, 20.709], [2.396, 2.831, 18.125], [6.309, 0.576, 13.822], [0.893, 7.799, 20.714], [5.03, 2.544, 20.996], [7.616, 7.789, 22.1], [4.88, 2.488, 18.785], [4.953, 4.329, 16.844], [2.366, 0.799, 22.104], [8.915, 6.033, 22.47], [10.281, 2.543, 20.998], [4.341, 0.03, 13.575], [6.469, 2.542, 22.524], [3.662, 9.55, 22.474], [10.262, 4.147, 16.754], [10.12, 2.488, 18.867], [8.913, 4.332, 18.243], [0.508, 9.521, 16.947], [0.754, 2.431, 16.935], [1.545, 9.262, 15.348], [4.624, 7.754, 16.802], [8.723, 0.936, 18.447], [3.617, 4.297, 20.511], [3.667, 6.049, 22.465], [3.664, 2.552, 22.473], [10.283, 6.043, 20.998], [9.852, 0.845, 16.769], [1.617, 2.284, 15.213], [4.861, 6.066, 18.909], [10.279, 9.546, 21.001], [7.615, 0.789, 22.101], [7.412, 4.272, 16.686], [6.473, 6.042, 22.521], [5.034, 6.046, 20.992], [7.654, 2.694, 18.568], [0.895, 4.294, 20.713], [2.528, 5.875, 17.768], [4.451, 0.711, 16.597], [2.371, 4.296, 22.099], [5.029, 9.546, 21.0], [6.468, 9.542, 22.528], [3.616, 0.803, 20.518], [2.697, 0.502, 15.084], [1.69, 8.457, 18.088], [9.571, 8.056, 16.462], [7.66, 5.955, 18.507], [8.356, 8.099, 14.449], [3.982, 8.229, 12.468], [1.191, 6.22, 15.381], [6.303, 4.569, 14.026], [8.666, 6.236, 13.279]]}, "notes_on_the_results": {"known_limit": "Where our DFT code holds a lanthanide's 4f shell in the core, it uses pslibrary's PAW files with an added f projector. That projector was set by agreement with VASP, so a repeat in VASP isn't wholly independent. "}, "run_times": ["melt and quench of 2 cells with the learned potential PET-MAD, 64 runs (153 atoms): 2,595 to 5,361 s each on 4 vCPUs (AMD EPYC, Intel Xeon).", "r²SCAN relaxation in our DFT code, 128 runs (153 atoms): 208 to 2,687 s each on 16 vCPUs (AMD EPYC, Intel Xeon).", "HSE06 single point in our DFT code, 4 runs (153 atoms): 413 to 945 s each on 16 vCPUs (AMD EPYC, Intel Xeon)."]}